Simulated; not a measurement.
{"step": "Rh(acac)(CO)2* → Rh(CH3C(O)CHC(CH2)O)(CO)2* + H*", "abbreviations": {"acac": "acetylacetonate, C5H7O2"}, "face": "Rh(111)", "about": "Part of a network of reactions for the thermal atomic layer deposition of Rh on itself. The slab was cut from the crystal at rev-vdW-DF2's lattice (a = 3.811 Å), and is 6.6 Å thick, with its lowest 50% of atoms held. In rev-vdW-DF2's tests of this slab with Cl, CO and an adatom, a finer k-mesh than the energies' moved an energy of adsorption by up to 0.01 eV (0.6%), a wider cell (where the site was the same) by 0.04 eV (2.1%), and more held layers by 0.06 eV (3.0%), where the percentages are of those energies' mean size. The clean slab has no moment in rev-vdW-DF2, but r²SCAN+rVV10 has a magnetic state that is 3 meV an atom lower, which isn't used.", "method": "Plane-wave PAW DFT in our DFT code. rev-vdW-DF2 made the structures and vibrations, from starts that learned potentials proposed, and r²SCAN+rVV10, optB88-vdW and RPBE are single points on those structures. optB88-vdW is close kin to rev-vdW-DF2, so their agreement shows little, and RPBE has no dispersion, so it binds large fragments too weakly. A star marks what is adsorbed. Each fragment is alone in its cell on a clean face, where a film that grows is crowded and rough. Energies are electronic, with no zero-point energy unless they say so. The slab is Rh100, with its lowest 50 atoms held, in a cell of 1.57 nm² by 25 Å, with a dipole correction. Its k-mesh is 2×2 shifted for structures and 3×3 for energies, which are extrapolated from a Gaussian smearing of 0.2 eV. Each energy had a search for lower electronic states. rev-vdW-DF2's also tested for a magnet, and the other methods have spin only where it found one. Wavenumbers are with the slab held still, so by the reduced mass the stretch of a bond to one of its atoms is too low, by up to about half where that atom is much the lighter. Reactants and products are each at their lowest found, and apart, from runs that aren't among those timed here. For a metal complex that any cycle doses, a whole silane, H2, O2, O3 and N2O, that is only among the forms in which it lands from the gas. Free molecules and solids were relaxed in rev-vdW-DF2 too, in cells and meshes of their own, and each method has one cutoff for them and the slab. Atoms count as bonded within 1.22 times the sum of their covalent radii plus 0.1 Å, and hollows of different stacking aren't told apart.", "search": "The learned potential PET-MAD began 18 scans and 40 guesses with the bonds half made, and refined the lowest, which it also tried at 24 other places. Another learned potential climbed from 32 copies of the lowest tops. DFT tried 2 of the lowest paths, and a lower one may exist. Moves between sites and conformers are taken to be faster than the step. One calculator jumped between all these structures, which is the likely cause of any warning on its trajectory's energy.", "known_errors": ["Against 15 barriers of small molecules on Ru, Rh, Ir and NiAl, derived from measurements (three are those of functionals that match molecular beams, one of them RPBE), the mean absolute error was 0.41 eV (46% of the mean size) in rev-vdW-DF2, 0.50 (55%) in r²SCAN+rVV10, 0.35 (39%) in optB88-vdW and 0.16 (18%) in RPBE. On average rev-vdW-DF2 put the 7 from the gas 0.56 eV (77%) too low, the 5 splittings on the surface 0.29 eV (31%) too low and the 3 recombinations 0.28 eV (22%) too high. In rev-vdW-DF2, 29 differences between them of over 0.2 eV (0.87 on average) were 58% off, and 86% had the right sign. So rev-vdW-DF2 missed our pass mark (0.2 eV and 25%, with differences under 50% off and 85% right in sign). RPBE met it. Trends between faces are barely tested. No measured case had a halogen, a precursor or a large ligand, or was on Mo or a silicide.", "In all 26 whole reactions that were checked against tabulated enthalpies (of metal halides, carbonyls and RuO₄), all four methods put the way from the gaseous precursor to the film too far uphill, by a mean 1.6 to 1.9 eV a molecule (47% to 57% of the mean size). Their spread doesn't show this error, and how it's shared among the steps is unknown.", "A random 162 steps were searched again on PET-MAD alone, about three times as hard and from another seed. In rev-vdW-DF2 its top was over 0.1 eV lower (about 14% of a typical barrier) in 24, and that much higher in 11. Only 10 of the lower ones were converged saddles that lead to the products, and those were at most 0.5 eV lower.", "As a test of the program alone, VASP made r²SCAN+rVV10 single points on the same structures for 1099 steps of smaller fragments without spin. Its barriers differed from our DFT code's by a mean 0.004 eV (0.6% of their mean size), and by at most 0.03."], "outcome": "The top is a saddle that was converged on DFT's forces, with a negative curvature along its mode. DFT relaxations from its two sides gave the structures before and after it. Those could stop at 0.05 eV/Å, so either may be a shelf and no true minimum.", "top_above_the_reactants_eV": {"rev-vdW-DF2": 0.35, "r²SCAN+rVV10": 0.33, "optB88-vdW": 0.43, "RPBE": 0.42, "range": "0.10 eV, 26% of their mean size (0.10 eV without RPBE)"}, "top_above_the_free_molecule_eV": {"rev-vdW-DF2": -2.92, "r²SCAN+rVV10": -3.62, "optB88-vdW": -2.84, "RPBE": -0.25, "range": "3.37 eV, 140% of their mean size (0.78 eV without RPBE)", "signs": "agree"}, "reaction_energy_eV": {"rev-vdW-DF2": -0.44, "r²SCAN+rVV10": -0.55, "optB88-vdW": -0.37, "RPBE": -0.31, "range": "0.24 eV, 57% of their mean size (0.18 eV without RPBE)", "signs": "agree"}, "rates": {"about": "By transition-state theory, at kT/h over the highest in free energy of the top and the two sides, with no tunnelling, diffusion or count of equivalent paths. Where two fragments meet, a constant is per site, and is to be multiplied by both coverages. The adsorbate's atoms vibrate harmonically on a rigid slab, with imaginary modes and those under 50 cm⁻¹ raised to that, which understates the entropy of what is loosely bound.", "°C": [200, 300, 400], "forward": {"rev-vdW-DF2_zero_point_change_to_the_top_eV": -0.14, "rev-vdW-DF2_prefactor_over_the_top_at_300_°C_per_s": "5.3e+12", "log10_rate_constant_per_s": {"rev-vdW-DF2": [10.5, 10.9, 11.2], "r²SCAN+rVV10": [10.7, 11.1, 11.4], "optB88-vdW": [9.6, 10.2, 10.6], "RPBE": [9.7, 10.3, 10.7], "range": [1.1, 0.9, 0.8], "range_without_RPBE": [1.1, 0.9, 0.8]}}, "backward": {"rev-vdW-DF2_zero_point_change_to_the_top_eV": -0.02, "rev-vdW-DF2_prefactor_over_the_top_at_300_°C_per_s": "1.6e+13", "log10_rate_constant_per_s": {"rev-vdW-DF2": [5.0, 6.5, 7.5], "r²SCAN+rVV10": [4.1, 5.7, 6.9], "optB88-vdW": [4.9, 6.4, 7.4], "RPBE": [5.6, 7.0, 8.0], "range": [1.5, 1.3, 1.1], "range_without_RPBE": [0.9, 0.8, 0.6]}}, "from_the_gas": {"about": "Of an ideal gas that is trapped at every collision, and then either leaves or takes this step, on 15 sites a nm².", "collisions_per_site_and_s_at_10_Pa": [5000.0, 4600.0, 4200.0], "log10_chance_per_collision": {"rev-vdW-DF2": [0.0, 0.0, 0.0], "r²SCAN+rVV10": [0.0, 0.0, 0.0], "optB88-vdW": [0.0, 0.0, 0.0], "RPBE": [-2.7, -3.3, -3.8], "range": [2.7, 3.3, 3.8], "range_without_RPBE": [0.0, 0.0, 0.0]}}}, "in_rev-vdW-DF2": {"apart": {"Rh(acac)(CO)2*": "Rh to 3 Rh; C to 1 Rh (×4); O to 1 Rh", "Rh(CH3C(O)CHC(CH2)O)(CO)2*": "Rh to 3 Rh; C to 1 Rh (×4); O to 1 Rh", "H*": "H to 3 Rh"}, "along_the_path": {"before": {"eV_against_the_top_on_the_structures_mesh": -0.33, "parting_C11–H14_Å": 1.1, "bonded": "Rh to 3 Rh; C to 1 Rh (×3)"}, "top": {"eV_against_the_top_on_the_structures_mesh": 0.0, "parting_C11–H14_Å": 1.41, "bonded": "Rh to 3 Rh; C to 1 Rh (×5); H to 1 Rh"}, "after": {"eV_against_the_top_on_the_structures_mesh": -0.41, "parting_C11–H14_Å": 2.21, "bonded": "Rh to 3 Rh; C to 1 Rh (×4); H to 3 Rh"}}, "at_the_top": {"bonds_to_the_slab_Å": {"Rh1–Rh(s)": [2.52, 2.67, 2.78], "C8–Rh(s)": [2.21], "C10–Rh(s)": [2.46], "C11–Rh(s)": [2.31], "H14–Rh(s)": [1.73], "C16–Rh(s)": [1.95], "C18–Rh(s)": [1.95]}, "own_bonds_Å": {"C2–C6": 1.5, "Rh1–O7": 2.11, "C6–O7": 1.27, "C6–C8": 1.45, "C8–C10": 1.48, "C10–C11": 1.47, "Rh1–O15": 2.09, "C10–O15": 1.29, "Rh1–C16": 2.03, "C16–O17": 1.18, "Rh1–C18": 2.06, "C18–O19": 1.18}, "bader_charge_e": -0.38, "bader_charges_e": {"Rh1": 0.64, "C2": 0.01, "C6": 0.78, "O7": -1.08, "C8": -0.11, "C10": 0.73, "C11": -0.11, "O15": -1.07, "C16": 0.84, "O17": -1.08, "C18": 0.84, "O19": -1.08}, "work_function_eV": {"clean": 5.42, "with_it": 5.07}, "d_band_centre_of_the_bonded_atoms_when_clean_eV": -1.77, "largest_move_of_a_slab_atom_Å": 0.24, "wavenumbers_cm-1": "709i 51 58 66 81 89 101 137 148 154 164 205 215 225 230 249 273 291 357 382 390 393 415 434 443 458 486 538 568 643 659 786 872 905 924 979 996 1062 1065 1151 1217 1334 1346 1384 1399 1404 1421 1451 1541 1810 1826 2931 2991 2999 3009 3039 3074", "structure_Å": "Rh1 0.00 0.00 2.17; C2 -4.12 -1.05 3.31; H3 -4.12 -0.90 4.40; H4 -5.07 -0.69 2.90; H5 -4.00 -2.12 3.11; C6 -2.95 -0.28 2.75; O7 -1.82 -0.87 2.79; C8 -3.15 1.07 2.29; H9 -4.13 1.48 2.55; C10 -2.06 2.07 2.45; C11 -2.43 3.49 2.45; H12 -1.72 4.10 3.03; H13 -3.48 3.71 2.69; H14 -2.26 4.34 1.34; O15 -0.86 1.79 2.82; C16 0.74 -1.89 2.08; O17 1.08 -2.61 2.95; C18 1.87 0.87 2.17; O19 2.49 1.21 3.11; Rh(s) 0.49 -1.68 0.16; Rh(s) -0.86 0.72 -0.09; Rh(s) 1.84 0.75 0.23; Rh(s) -3.55 0.71 0.15; Rh(s) -2.21 3.05 0.20"}}, "notes": ["Whatever has over nine atoms other than H is in a wider cell than the rest. Each energy is taken against its own cell's clean slab."], "run_times": ["a search for a fragment's poses with the learned potential PET-MAD (119 atoms): 940 s on 16 vCPUs (AMD EPYC).", "a search for a step's saddles with the learned potential PET-MAD (119 atoms): 1,053 s on 16 vCPUs (AMD EPYC).", "rev-vdW-DF2 search for a saddle and its ends in our DFT code, with the learned potential PET-MAD choosing the steps (119 atoms): 1,303 s on 16 vCPUs (AMD EPYC).", "rev-vdW-DF2 relaxation of a slab in our DFT code (100 atoms): 59 s on 16 vCPUs (AMD EPYC).", "rev-vdW-DF2 single point on a slab in our DFT code, with a search for lower electronic states, 3 runs (100 to 119 atoms): 37 to 1,100 s each on 16 vCPUs (AMD EPYC).", "r²SCAN+rVV10 single point on a slab in our DFT code, with a search for lower electronic states, 2 runs (100 to 119 atoms): 342 to 352 s each on 16 vCPUs (AMD EPYC).", "optB88-vdW single point on a slab in our DFT code, with a search for lower electronic states, 2 runs (100 to 119 atoms): 75 to 103 s each on 16 vCPUs (AMD EPYC).", "RPBE single point on a slab in our DFT code, with a search for lower electronic states, 2 runs (100 to 119 atoms): 57 to 79 s each on 16 vCPUs (AMD EPYC).", "searches for saddles and their ends with a learned potential, and not DFT (119 atoms): 18 s on one shared H100.", "rev-vdW-DF2 force constants of an adsorbate by finite differences in our DFT code, 4 runs (119 atoms): 945 to 999 s each on 16 vCPUs (AMD EPYC)."]}